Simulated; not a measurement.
{"formula": "TlAg2HgF8", "space_group": "F222", "property": "refractive index and optical absorption", "method": {"name": "r²SCAN by independent particles, moved to HSE06's gap, without excitons, local fields, phonons or spin–orbit coupling", "program": "dft", "known_error": "We have no test on magnets, and in our tests on 54 other crystals with direct gaps over 1.2 eV, it missed the refractive index measured below the gap by 3% on average."}, "notes": ["Spin–orbit coupling, which is left out, narrows the band gap by an estimated 0.08 eV, and may move the onsets by as much.", "The onsets share the error of HSE06's gap. We have no test on such magnets, and in our tests on 44 magnetic insulators of 3d metals HSE06 missed the measured gap by 0.7 eV on average.", "The remaining notes are on the crystal's structure and ground state.", "r²SCAN can choose the wrong magnetic order, or give one to a crystal that really has none."], "caution": "Some of these results are doubtful; see the notes after them.", "values": {"refractive_index_at_long_wavelengths": 1.99, "electronic_permittivity": 3.96, "refractive_index_at_589_nm": 1.42, "refractive_index_at_589_nm_by_polarisation": {"along a": 1.57, "along b": 1.52, "along c": 1.11}, "birefringence_at_long_wavelengths": 0.176, "birefringence_at_589_nm": 0.457, "abbe_number": null, "onset_of_direct_absorption_at_1_per_μm_eV": 1.6, "onset_above_band_gap_eV": 0.04, "onset_of_direct_absorption_at_10_per_μm_eV": 1.62, "direct_absorption_at_589_nm_per_μm": 0.88, "efficiency_of_an_ideal_solar_cell_0.5_μm_thick_by_direct_absorption_percent": 26.7}, "structure": {"cell": {"a": 7.674, "b": 8.109, "c": 10.906}, "sites": [["Tl", "4a", 0, 0, 0], ["Ag", "4b", 0, 0, 0.5], ["Ag", "4c", 0.25, 0.25, 0.25], ["Hg", "4d", 0.25, 0.25, 0.75], ["F", "16k", 0.0425, 0.2417, 0.1197], ["F", "16k", 0.2296, 0.0359, 0.88]], "relaxed_in": "r²SCAN", "starting_structure": "a calculated one from the Alexandria database"}, "ground_state": {"method": "r²SCAN", "program": "dft", "energy_above_hull_meV_per_atom": 11, "magnetic_order": "antiferromagnetic", "kind_of_order_is_decided_in_this_method": false}, "notes_on_the_results": {"notes": ["Every transition is moved up by 1.11 eV, which makes the least direct gap 1.60 eV, as in HSE06. The band gap in HSE06 is 1.56 eV, and without phonons nothing is absorbed between the two.", "The transition across r²SCAN's least direct gap is weak: its Kane energy 2|p|²/m is 0.01 eV, as a mean over polarisations (0.00 along a, 0.04 along b and 0.00 along c). That is summed over the 2 transitions within about 0.03 eV of the lowest. The first transition at that point whose mean Kane energy is 1 eV or more lies 2.99 eV higher. But absorption is strong just above that gap, so the transition across the least direct gap doesn't describe the edge.", "Up to 9 eV, the mean ε₂, smoothed by 0.1 eV, has peaks of 6.4 at 1.7 eV, 0.44 at 2.4 eV, 2.1 at 5.0 eV and 1.6 at 8.1 eV.", "Light of 589 nm lies above the direct gap, so the index there is the real part of a complex one, which we haven't tested and which can change fast with the wavelength. The mean index rises by 1.0502 from 656 to 486 nm, for an Abbe number of 0.4, which doesn't count, since the crystal absorbs at or near those wavelengths.", "Sunlight (AM1.5G) offers 26.9 mA/cm² above the band gap of 1.56 eV, of which a film 500 nm thick on a mirror, with no reflection at its front, absorbs 23.0. With only the radiative loss of a perfect absorber with that gap, a film's efficiency would be 26.7%. That is as uncertain as the absorption near the edge.", "The shift exceeds the gap that it corrects, so the strength of the absorption near the edge is uncertain. Where that absorption is strong, the index is uncertain too, even at long wavelengths. In a magnet one shift for all transitions is crude, and those within an ion's own shell, which colour many such crystals, are missing. If p, d or f levels of Tl and Hg form a band edge, spin–orbit coupling mixes them, which can brighten a weak or forbidden transition, though not one that parity forbids.", "The remaining notes are on the crystal's structure and ground state.", "The crystal's relaxation began in space group I-4m2 with 12 atoms in the primitive cell, and didn't keep that symmetry.", "The magnetic order is undecided, since the states that were compared may fill their orbitals differently.", "Against the structure on which the magnetic orders were first compared, the lowest one's relaxation strains the crystal by up to 4.4% and shifts atoms by up to 0.34 Å.", "Without a U, the gap in r²SCAN of a compound with moments on an open d shell can be several times too narrow."]}, "run_times": {"this_property": ["HSE06 single point with band energies (24 atoms, 3×3×3 k-mesh, bands at 7 k-points, spin-polarised): 49 s on 16 vCPUs (AMD EPYC).", "r²SCAN single point with independent-particle optics (24 atoms, 300 k-points, 150-point k-mesh for the optics, 200 bands, k·p interpolation between the k-points, spin-polarised): 5.0 min on 16 vCPUs (Intel Xeon).", "r²SCAN single point with independent-particle optics (24 atoms, 300 k-points, 1 k-point for the optics, 28 empty bands, spin-polarised): 1.8 min on 16 vCPUs (Intel Xeon).", "Together these used 2.0 vCPU-hours."]}}